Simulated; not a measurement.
{"material": "amorphous SiO₂/largely crystalline HfO₂ with an oxide layer of 50% B and 50% Pa, at 3.6×10¹⁴ cations/cm²", "family": "thinner and thicker dipole layers between amorphous silica and largely crystalline hafnia", "design": {"dopant": "Pa", "codopant": "B", "share": 50, "cations": 4}, "added_cations_1e14_per_cm2": {"B": 1.81, "Pa": 1.81}, "method": "Learned potentials made this structure. NEP89 quenched the two films, and PET-MAD relaxed them, and then, with every mass set to 25 u, melted the middle of the stack at 5000 K, held it at 3200 K for 4.5 ps, cooled it to 1400 K in 9 ps and then to 100 K, and relaxed it. r²SCAN at 500 eV (PAW, Γ point, dipole correction) then relaxed it for up to 12 steps, towards 0.12 eV/Å. Atoms tagged 0 stayed where the potentials put them, and those tagged 2 moved as one body. The undoped stacks' and crystalline oxides' values were calculated beforehand in the DFT code, with the same PAW files. A threshold shift is the vacuum step of a blank, which is the same stack with a layer of HfO₂, less this stack's. The blank's layer has as many cations as this one. What HSE06 adds to the blank is taken from a blank with eight. No cell was tested for whether bonds still join the silica to the hafnia.", "check_against_measurements": "At this dose the method failed its check. With La, Al and Y, mean shifts from the blank were 0.165 V off, where predicting no shift gives 0.166, though the three came out in the measured order. From the stack with no layer, which wasn't the check's zero, they were 0.05 V off. The measured values were interpolated or scaled from other doses, and the other elements and quantities are unchecked at this one. No measured shift was compared for B. No measured shift was compared for Pa.", "limits": "There is no silicon channel, gate metal or fixed charge, and the layer was put at the interface by hand. The potentials have no explicit long-range electrostatics. PET-MAD's energies favour large dipoles more than r²SCAN's do, so it probably exaggerates differences between layers. The slab's free faces can set its gap. The melt's height is fixed by an assumed volume for each oxide, which the added thickness mostly repeats.", "note": "This is one small glass. Its step scatters from glass to glass by 0.6 to 1.2 V, depending on the layer, so only the mean of many is a prediction. A state's shares are as the DFT code divides it among the atoms, and another division would give other shares.", "zero_of_the_shifts": "The blank only adds HfO₂ to HfO₂, which should shift nothing, yet its vacuum step lies 0.21 ± 0.05 V from that of the stack with no layer, for an unknown cause. So the zero of these shifts is unsure by about that much, and those from the blank were mostly more negative than the measured ones.", "threshold_shift_of_all_cells_V": {"mean": -0.231, "standard_error": 0.065, "cells": 126, "mean_from_the_stack_with_no_layer": -0.014}, "r2SCAN": {"vacuum_step_hafnia_less_silica_eV": -1.139, "slab_gap_eV": 2.468, "highest_filled_state_shares": {"Si": 0.01, "O": 0.95, "Hf": 0.03, "B": 0.01, "Pa": 0.0}, "lowest_empty_state_shares": {"Si": 0.0, "O": 0.09, "Hf": 0.0, "B": 0.0, "Pa": 0.91}, "threshold_shift_V": -0.554, "largest_force_left_eV_per_angstrom": 0.325, "dopants": {"B": {"effective_coordination_number": 2.95, "oxygen_bond_angstrom": 1.375, "share_of_its_oxygens_on_Si": 0.0, "share_of_its_oxygens_on_Hf": 1.0}, "Pa": {"effective_coordination_number": 5.13, "oxygen_bond_angstrom": 2.172, "share_of_its_oxygens_on_Si": 0.38, "share_of_its_oxygens_on_Hf": 0.77}}, "Si_O_Si_bridges": 42, "oxygens_on_one_Si": 12, "O_O_bonds": 0}, "structure_from_the_learned_potentials": {"cell_angstrom": [10.5, 10.5, 28.0], "elements": "Si Si O O O Si O Si Si O O Si O O Si O O O O O O Si O O Si Si Si Si O O O Si O O O O Si O Si O O O O O Si O O O Si O O Si O Si O O Si O O O Si O Si O O O O O Si O Si O Hf O Hf O O O O O O O O O Hf Hf Hf Hf O O O O O O O Hf Hf Hf O O O O O Hf Hf O O O O Hf O Hf O O O Hf O Hf Hf O Hf O O Hf O O O O Hf Hf Hf O Hf O O O O O Hf O Hf O O O O B Pa O O O O Pa O O B O", "tags": "110100111011100001001011010000100110001000000011011111000101111100111011111111111121212121222112112221222221222212122122121212212121112121111222111111111111", "positions_angstrom": [[6.165, 6.192, 14.003], [5.654, 7.468, 9.584], [6.332, 1.3, 5.279], [2.426, 3.224, 13.532], [5.314, 8.679, 8.487], [4.929, 1.329, 6.133], [3.822, 1.359, 12.143], [8.309, 3.495, 10.573], [0.496, 0.384, 11.855], [9.841, 3.925, 7.007], [5.055, 3.346, 13.127], [6.665, 3.398, 13.098], [10.062, 0.581, 13.135], [1.359, 10.039, 5.526], [8.41, 9.022, 7.474], [3.289, 8.158, 5.706], [5.456, 6.79, 6.503], [0.074, 7.613, 9.751], [3.045, 9.826, 7.719], [9.927, 9.384, 7.044], [4.491, 6.43, 10.044], [8.284, 3.799, 7.468], [1.918, 10.116, 12.053], [0.082, 4.708, 14.032], [10.483, 0.13, 6.171], [7.267, 8.317, 12.103], [7.74, 1.018, 6.054], [6.879, 6.454, 7.197], [4.402, 2.863, 6.213], [0.426, 1.409, 7.041], [0.975, 1.863, 11.356], [3.821, 6.833, 6.485], [3.861, 0.31, 5.443], [6.942, 4.752, 13.969], [9.212, 8.752, 14.115], [8.003, 7.577, 6.868], [0.567, 2.962, 7.433], [3.082, 6.84, 7.964], [10.463, 2.736, 10.5], [7.867, 2.301, 7.04], [8.279, 9.181, 9.066], [9.19, 0.723, 5.3], [6.716, 6.516, 8.816], [3.444, 5.372, 5.859], [4.472, 10.071, 8.492], [1.948, 3.514, 6.858], [7.344, 7.071, 13.195], [4.026, 10.332, 10.071], [2.856, 9.693, 6.089], [7.105, 9.765, 12.758], [9.772, 4.14, 11.066], [3.338, 5.768, 9.131], [6.166, 8.098, 10.961], [1.524, 4.195, 14.507], [8.104, 3.951, 9.06], [0.556, 2.949, 9.051], [3.469, 4.04, 6.809], [0.655, 6.577, 12.203], [7.447, 10.14, 6.836], [8.963, 1.989, 10.475], [3.815, 2.37, 13.393], [4.138, 9.206, 12.593], [1.177, 6.843, 10.695], [10.253, 10.08, 10.645], [3.98, 4.497, 8.314], [5.157, 0.792, 7.667], [1.922, 5.578, 9.925], [8.722, 8.084, 11.425], [3.51, 10.37, 11.628], [7.414, 4.981, 6.772], [9.472, 8.765, 10.162], [7.074, 3.725, 11.542], [9.57, 6.97, 17.495], [7.298, 0.373, 15.757], [7.875, 9.567, 18.689], [4.077, 1.574, 14.792], [6.346, 0.406, 18.392], [5.941, 6.698, 15.494], [3.229, 8.059, 15.323], [2.561, 10.21, 16.129], [5.789, 8.472, 19.111], [5.861, 3.088, 19.065], [2.438, 9.507, 22.712], [8.884, 5.594, 18.583], [2.436, 2.822, 21.186], [9.679, 6.536, 13.803], [5.936, 8.071, 21.192], [8.271, 0.243, 13.987], [4.186, 6.668, 20.706], [3.733, 6.222, 17.636], [9.438, 9.503, 22.717], [7.686, 9.19, 20.899], [2.436, 1.446, 22.659], [9.326, 0.227, 18.206], [4.494, 9.042, 17.003], [4.188, 0.157, 22.284], [0.64, 9.979, 17.822], [7.685, 4.113, 18.664], [2.437, 6.697, 22.662], [0.687, 9.19, 20.896], [0.69, 6.669, 20.705], [9.134, 6.423, 15.633], [0.686, 3.94, 20.894], [5.937, 2.823, 21.186], [7.688, 0.156, 22.285], [2.434, 4.255, 22.713], [7.685, 6.67, 20.706], [2.457, 3.538, 18.97], [4.186, 1.419, 20.703], [7.687, 5.406, 22.285], [0.689, 1.418, 20.701], [9.437, 2.822, 21.186], [1.168, 1.481, 17.597], [5.938, 4.251, 22.716], [6.108, 5.502, 18.291], [4.186, 5.406, 22.287], [7.688, 1.418, 20.702], [2.129, 6.574, 16.529], [0.688, 5.406, 22.284], [9.437, 6.693, 22.659], [2.823, 1.755, 16.389], [4.187, 3.941, 20.898], [0.735, 5.362, 17.341], [9.437, 8.072, 21.19], [0.73, 7.771, 14.605], [4.19, 9.193, 20.895], [9.437, 1.442, 22.655], [7.665, 8.07, 17.325], [2.438, 8.073, 21.189], [4.334, 10.043, 18.899], [0.688, 0.157, 22.282], [4.076, 1.166, 17.773], [5.776, 7.25, 17.372], [2.44, 9.551, 18.944], [5.936, 9.5, 22.721], [4.324, 3.4, 16.798], [9.438, 4.253, 22.714], [9.464, 3.065, 19.011], [4.314, 4.382, 18.501], [9.52, 8.346, 19.081], [0.682, 3.448, 18.061], [5.938, 1.441, 22.654], [7.688, 3.941, 20.896], [5.934, 6.692, 22.661], [2.488, 7.747, 11.086], [10.332, 8.835, 14.909], [6.111, 1.763, 16.736], [1.476, 3.317, 15.924], [0.958, 7.93, 17.363], [2.403, 5.577, 14.752], [4.774, 6.383, 13.18], [2.954, 7.527, 13.132], [10.393, 9.752, 15.886], [7.411, 2.095, 13.656], [3.436, 9.18, 16.12], [7.538, 3.198, 16.892]]}, "structure_after_r2SCAN": {"cell_angstrom": [10.5, 10.5, 28.0], "elements": "Si Si O O O Si O Si Si O O Si O O Si O O O O O O Si O O Si Si Si Si O O O Si O O O O Si O Si O O O O O Si O O O Si O O Si O Si O O Si O O O Si O Si O O O O O Si O Si O Hf O Hf O O O O O O O O O Hf Hf Hf Hf O O O O O O O Hf Hf Hf O O O O O Hf Hf O O O O Hf O Hf O O O Hf O Hf Hf O Hf O O Hf O O O O Hf Hf Hf O Hf O O O O O Hf O Hf O O O O B Pa O O O O Pa O O B O", "tags": "110100111011100001001011010000100110001000000011011111000101111100111011111111111121212121222112112221222221222212122122121212212121112121111222111111111111", "positions_angstrom": [[6.209, 6.348, 14.012], [5.676, 7.475, 9.59], [6.332, 1.3, 5.279], [2.486, 3.647, 13.323], [5.314, 8.679, 8.487], [4.929, 1.329, 6.133], [3.697, 1.543, 12.08], [8.408, 3.735, 10.603], [0.503, 0.496, 11.764], [9.841, 3.925, 7.007], [5.062, 3.527, 12.738], [6.648, 3.605, 12.992], [10.045, 0.641, 13.025], [1.359, 10.039, 5.526], [8.41, 9.022, 7.474], [3.289, 8.158, 5.706], [5.456, 6.79, 6.503], [0.132, 7.712, 9.737], [3.045, 9.826, 7.719], [9.927, 9.384, 7.044], [4.517, 6.434, 10.046], [8.284, 3.799, 7.468], [1.912, 10.194, 11.951], [0.165, 4.953, 14.0], [10.483, 0.13, 6.171], [7.333, 8.375, 12.099], [7.74, 1.018, 6.054], [6.879, 6.454, 7.197], [4.402, 2.863, 6.213], [0.426, 1.409, 7.041], [1.022, 1.994, 11.378], [3.821, 6.833, 6.485], [3.861, 0.31, 5.443], [6.781, 4.83, 14.056], [9.2, 9.02, 14.293], [8.003, 7.577, 6.868], [0.567, 2.962, 7.433], [3.082, 6.84, 7.964], [10.522, 2.895, 10.534], [7.867, 2.301, 7.04], [8.279, 9.181, 9.066], [9.19, 0.723, 5.3], [6.716, 6.516, 8.816], [3.444, 5.372, 5.859], [4.472, 10.071, 8.492], [1.948, 3.514, 6.858], [7.47, 7.124, 13.192], [4.05, 10.429, 10.047], [2.856, 9.693, 6.089], [7.074, 9.805, 12.754], [9.908, 4.378, 10.941], [3.364, 5.778, 9.132], [6.26, 8.084, 10.95], [1.624, 4.483, 14.449], [8.104, 3.951, 9.06], [0.556, 2.949, 9.051], [3.469, 4.04, 6.809], [0.741, 6.694, 12.166], [7.447, 10.14, 6.836], [9.003, 2.209, 10.674], [3.795, 2.674, 13.225], [4.15, 9.427, 12.581], [1.251, 6.934, 10.659], [10.273, 10.233, 10.511], [3.98, 4.497, 8.314], [5.157, 0.792, 7.667], [1.946, 5.626, 9.922], [8.83, 8.25, 11.474], [3.496, 10.539, 11.582], [7.414, 4.981, 6.772], [9.527, 8.862, 10.134], [7.248, 4.17, 11.583], [9.987, 7.028, 17.496], [7.423, 0.61, 15.676], [8.19, 9.492, 18.76], [4.062, 2.019, 14.682], [6.691, 0.38, 18.415], [6.104, 6.883, 15.503], [3.402, 8.359, 15.267], [2.931, 10.522, 16.14], [6.077, 8.48, 19.145], [6.17, 3.105, 19.082], [2.734, 9.33, 22.734], [9.538, 5.326, 18.331], [2.732, 2.646, 21.209], [9.831, 6.826, 13.751], [6.231, 7.894, 21.215], [8.229, 0.422, 13.868], [4.482, 6.491, 20.729], [4.098, 6.357, 17.725], [9.733, 9.326, 22.739], [7.982, 9.013, 20.922], [2.731, 1.27, 22.681], [9.746, 0.002, 18.248], [4.745, 9.139, 17.007], [4.484, -0.02, 22.306], [1.066, 10.271, 17.572], [8.031, 4.21, 18.781], [2.732, 6.52, 22.684], [0.982, 9.013, 20.919], [0.985, 6.492, 20.728], [9.541, 6.663, 15.619], [0.982, 3.763, 20.916], [6.232, 2.646, 21.209], [7.983, -0.021, 22.307], [2.73, 4.078, 22.736], [7.98, 6.493, 20.728], [2.734, 3.698, 18.974], [4.481, 1.242, 20.725], [7.983, 5.23, 22.308], [0.985, 1.241, 20.723], [9.732, 2.645, 21.209], [1.403, 1.811, 17.572], [6.234, 4.074, 22.738], [6.478, 5.579, 18.343], [4.482, 5.23, 22.31], [7.984, 1.241, 20.724], [2.552, 6.812, 16.564], [0.983, 5.229, 22.307], [9.733, 6.516, 22.682], [3.113, 2.136, 16.436], [4.483, 3.764, 20.921], [1.244, 5.614, 17.393], [9.732, 7.895, 21.213], [0.85, 8.24, 14.205], [4.485, 9.016, 20.918], [9.732, 1.265, 22.678], [7.977, 8.084, 17.328], [2.733, 7.896, 21.212], [4.624, 10.126, 18.927], [0.983, -0.02, 22.305], [4.436, 1.274, 17.763], [6.074, 7.328, 17.406], [2.728, 9.763, 18.849], [6.232, 9.324, 22.743], [4.615, 3.594, 16.89], [9.733, 4.076, 22.736], [9.722, 2.981, 19.124], [4.612, 4.513, 18.631], [9.649, 8.072, 19.187], [0.854, 3.737, 18.189], [6.233, 1.264, 22.676], [7.983, 3.764, 20.919], [6.23, 6.515, 22.684], [2.572, 7.834, 11.04], [10.479, 9.227, 14.76], [6.408, 1.885, 16.939], [1.726, 3.596, 15.833], [1.228, 8.165, 17.228], [2.464, 5.918, 14.723], [4.83, 6.678, 13.226], [2.96, 7.781, 13.117], [10.793, 10.144, 15.67], [7.374, 2.256, 13.453], [3.725, 9.425, 16.108], [7.884, 3.264, 17.047]]}, "run_times": ["melt and quench of 2 cells with the learned potential PET-MAD, 64 runs (156 atoms): 2,902 to 4,770 s each on 4 vCPUs (AMD EPYC).", "r²SCAN relaxation, 127 runs (156 atoms): 248 to 3,036 s each on 16 vCPUs (AMD EPYC, Intel Xeon).", "HSE06 single point, 4 runs (156 atoms): 382 to 562 s each on 16 vCPUs (AMD EPYC)."]}